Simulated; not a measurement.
{"formula": "NaFe(SO4)2", "space_group": "C2/m", "property": "altermagnetism and spin splitting", "method": {"name": "r²SCAN+U (U = 2.5 eV on Fe)", "program": "dft", "known_error": "Its classing of a given order agreed with a second analysis for all 137 antiferromagnets in our tests, so it is as sure as the calculated order and structure."}, "notes": ["These values belong to the calculated collinear order, which may well not be the real one, and another order would have others.", "In the calculated order, spins are opposed in half of the Fe–Fe pairs at 4.78 Å and in all at 5.20 Å. The real crystal's pattern can be another.", "The remaining notes are on the crystal's structure and ground state.", "In our tests on oxides, the gap in r²SCAN with a U missed measured ones by 0.5 eV on average, and was about as often too wide as too narrow.", "r²SCAN+U can choose the wrong magnetic order, or give one to a crystal that really has none."], "structure": {"cell": {"a": 8.019, "b": 5.2, "c": 7.09, "beta": 91.52}, "sites": [["Na", "2a", 0, 0, 0], ["Fe", "2c", 0, 0, 0.5], ["S", "4i", 0.3601, 0, 0.723], ["O", "4i", 0.2406, 0, 0.5599], ["O", "4i", 0.2824, 0, 0.9036], ["O", "8j", 0.0313, 0.2672, 0.2947]], "relaxed_in": "r²SCAN+U (U = 2.5 eV on Fe)", "starting_structure": "a calculated one from the Materials Project"}, "values": {"is_altermagnet": false, "largest_spin_moment_within_a_sphere_μB": 4.03}, "ground_state": {"method": "r²SCAN+U", "program": "dft", "energy_above_hull_meV_per_atom": 0, "magnetic_order": "antiferromagnetic"}, "notes_on_the_results": {"notes": ["It isn't an altermagnet, since a translation takes one spin's atoms to the other's, which makes the two spins' bands the same at every k-point. None of the orders that were searched is one."]}}